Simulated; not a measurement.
{"formula": "BeH2", "space_group": "Ibam", "property": "relaxed structure and ground state", "method": {"name": "r²SCAN+rVV10", "program": "dft", "in_general": "The crystal is relaxed with density functional theory in a plane-wave PAW code, using r²SCAN+rVV10, with spin. That is r²SCAN, a meta-GGA functional, with the nonlocal rVV10 term for dispersion forces. DFT starts from a learned potential's guess (PET-MAD or PET-OMat) where that lies near the starting structure, and from the starting structure too where the guess goes far. A few collinear magnetic orders are tried wherever a moment survives, and the relaxation keeps the starting symmetry unless such an order lowers it. All this is at 0 K, for perfectly ordered crystals, without zero-point energy, spin–orbit coupling or a Hubbard U."}, "values": {"volume_Å3_per_atom": 7.65, "density_g_per_cm3": 0.8, "formation_energy_eV_per_atom": -0.096, "cohesive_energy_eV_per_atom": 2.95, "band_gap_eV": 5.89, "least_direct_gap_eV": 5.89, "magnetic_order": "none"}, "structure": {"cell": {"a": 4.063, "b": 8.906, "c": 7.609}, "sites": [["Be", "4a", 0, 0, 0.25], ["Be", "8j", 0.1233, 0.1682, 0], ["H", "8j", 0.226, 0.813, 0], ["H", "16k", 0.2292, 0.0885, 0.1523]], "relaxed_in": "r²SCAN+rVV10", "starting_structure": "a measured one from the Crystallography Open Database", "before_relaxation": {"space_group": "Ibam", "cell": {"a": 4.16, "b": 9.082, "c": 7.707}, "sites": [["Be", "4a", 0, 0, 0.25], ["Be", "8j", 0.1253, 0.1699, 0], ["H", "8j", 0.2177, 0.8055, 0], ["H", "16k", 0.1949, 0.0895, 0.1515]]}}, "measured": ["Measured at an unlisted temperature: a = 4.160 Å, b = 9.082 Å and c = 7.707 Å (Smith et al., Solid State Communications 67, 491, 1988; COD 1540992). The relaxed volume is 5.4% smaller. In the measured cell, the relaxed fractional coordinates put every atom but H within 0.02 Å of its measured place, and every H within 0.15 Å. A measured place of H is often rough, above all where it was found with X-rays, which hardly see H and put it too near the atom that it is bonded to."], "notes_on_the_results": {"notes": ["Relaxed BeH₂: space group Ibam, 18 atoms in the primitive cell, 7.65 Å³ per atom, 0.80 g/cm³", "Neighbours: Be1 has 4 H at 1.43 Å [BeH₄ tetrahedron, angles 99 to 117°]. Be2 has 4 H at 1.43 Å [BeH₄ tetrahedron]. H1 has 2 Be at 1.43 Å (122° apart). H2 has 2 Be at 1.43 Å (120° apart). The shortest Be–Be distance is 2.47 Å.", "Formation energy: −0.096 eV per atom, from hcp Be (space group P6_3/mmc) and H₂ molecules.", "Cohesive energy: 2.95 eV per atom, from free atoms. The elements' own are Be 3.89, H 2.34.", "Magnetism: no moments survive from a start with parallel spins.", "Band gap (r²SCAN+rVV10): 5.89 eV, direct, at the zone-boundary point k = (0, 1, 0). Here k is in the reciprocal axes of the conventional cell."]}, "run_times": {"this_calculation": ["r²SCAN+rVV10 single point (18 atoms, 81 k-points, spin-polarised): 10 s on 4 vCPUs (Intel Xeon).", "r²SCAN+rVV10 single point (18 atoms, 288 k-points): 12 s on 16 vCPUs (AMD EPYC).", "r²SCAN+rVV10 relaxation (18 atoms, 81 k-points, 7 steps): 6 s on 16 vCPUs (AMD EPYC).", "r²SCAN+rVV10 single point with band energies (18 atoms, 81 k-points, bands at 76 k-points): 6 s on 16 vCPUs (Intel Xeon).", "r²SCAN+rVV10 single point with band energies, 2 runs (18 atoms, 81 k-points): 6 s (bands at 22 k-points) and 9 s (bands at 26 k-points) on 4 vCPUs (AMD EPYC).", "Together these used 8.1 vCPU-minutes."]}}